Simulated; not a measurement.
{"series": "infrared bands: dissociative adsorption, as the site's atoms change (reaction: SnH₄(g) → SnH₃* + H*; crystal: Si; face: (001)-2×1; cover of the other sites: none; site: neighbouring atoms of two dimers in one row)", "what_changes": "the site's atoms", "about": "These values are gathered from the members' own records, and the series may have further members that aren't given here. A pair of members is compared in the methods that have both. The methods disagree on it if two put it in opposite orders, each by more than any stated margin, and it's otherwise too close to tell if one is within that margin. Signs are counted likewise. A percentage is null where the mean size is within the margin. Agreement between methods doesn't show that they're right.", "quantities": [{"quantity": "the harmonic wavenumber of the mean A–H stretch of AH, after the step, in cm⁻¹", "methods_and_checks": ["Plane-wave PAW DFT on slabs in VASP 6.6.1, with each method's force constants at its own minimum, for the atoms around the named group alone. In the quantity's name, M stands for an added group's central atom, A for one of the face's own atoms other than C, N, O or a chalcogen, and Hal for a halogen. A mean is over r²SCAN+rVV10's modes of that motion, by our code's assignment, whatever their phase or intensity, so neither it nor a highest mode need be where a member's band peaks. The other methods' modes are matched to those. Anharmonicity, which these values lack, lowers a stretch of H by about 4%, or more if it's hydrogen-bonded. Against 31 measured bands of groups on semiconductors, r²SCAN+rVV10's wavenumbers (with anharmonicity for stretches of H, and otherwise harmonic) are a median 0.6% off, or 12 cm⁻¹, with 12 too high. 30 are within 6%, and the worst is 7% off. Of 23 differences of 20 cm⁻¹ or more between like bands, 23 have the right sign, and their median error is 30%. That passed our marks, which were a median of 2.5%, nine in ten within 6%, four signs in five, and differences to 50%."], "members": [{"member": "at neighbouring atoms of two dimers in one row (bare Ge and bare Ge)", "note": "Here it's the mean Ge–H stretch of GeH on three Si.", "r²SCAN+rVV10": 2056.0, "rev-vdW-DF2": 1956.0, "PBEsol": 1989.0}, {"member": "at neighbouring atoms of two dimers in one row (bare Si and bare Ge)", "note": "Here it's the mean Si–H stretch of SiH on three Si.", "r²SCAN+rVV10": 2166.0, "rev-vdW-DF2": 2088.0, "PBEsol": 2103.0}], "agreement": {"margin": 10.0, "all methods": {"on_each_member's_sign": {"agree": 2, "disagree": 0}, "on_each_pair's_order": {"agree": 1, "disagree": 0}}, "rev-vdW-DF2 against r²SCAN+rVV10": {"on_each_member's_sign": {"agree": 2, "disagree": 0}, "on_each_pair's_order": {"agree": 1, "disagree": 0}, "mean_difference": -89.0, "mean_absolute_difference_as_percent_of_the_mean_size": 4.2, "mean_absolute_difference_in_changes_between_members_as_percent_of_their_mean_size": 20.0}, "PBEsol against r²SCAN+rVV10": {"on_each_member's_sign": {"agree": 2, "disagree": 0}, "on_each_pair's_order": {"agree": 1, "disagree": 0}, "mean_difference": -65.0, "mean_absolute_difference_as_percent_of_the_mean_size": 3.1, "mean_absolute_difference_in_changes_between_members_as_percent_of_their_mean_size": 3.6}}}]}